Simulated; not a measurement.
{"formula": "RbZn4(BO3)3", "space_group": "P2/c", "property": "electronic permittivity and Born charges", "method": {"name": "HSE06 perturbation theory, with the ions held, on the structure from r²SCAN", "program": "dft", "known_error": "In our tests of HSE06 on 19 crystals without moments, the electronic permittivity was typically 2% from the measured one, and at worst 35% too low."}, "notes": ["The indices and the reflectance, at normal incidence, hold well below the gap and above the vibrations, and the polarisability is by Clausius and Mossotti's relation. A single permittivity is a mean over directions, and the single index and the reflectance follow from the mean electronic permittivity. The principal indices are listed lowest first, and the birefringence is their spread.", "Tensors have x along a and y in the plane of a and b, and a Born tensor is that of the atom at its site's listed position, with a row for each direction of the field. An element's sites are numbered in the structure's order.", "The structure's stability wasn't tested in HSE06.", "The remaining notes are on the crystal's structure and ground state.", "The gap in r²SCAN is typically 20 to 30% too narrow, by our tests."], "values": {"electronic_permittivity": 2.67, "refractive_index": 1.63, "principal_refractive_indices": [1.584, 1.66, 1.66], "birefringence": 0.077, "reflectance_below_the_gap": 0.058, "electronic_polarisability_Å3_per_formula_unit": 18.6, "electronic_permittivity_tensor": [[2.64, 0, 0.12], [0, 2.75, 0], [0.12, 0, 2.62]], "born_charges_e": [{"site": "Rb", "mean": 1.27, "tensor": [[1.14, 0, 0.08], [0, 1.25, 0], [0.1, 0, 1.41]]}, {"site": "Zn1", "mean": 2.05, "tensor": [[2.15, 0.02, 0.04], [0.06, 2.19, 0.05], [0.22, 0, 1.81]]}, {"site": "Zn2", "mean": 2.07, "tensor": [[2.05, -0.12, 0.02], [-0.13, 2.07, 0.09], [-0.1, 0.07, 2.09]]}, {"site": "B1", "mean": 2.16, "tensor": [[1.07, 0, 0.86], [0, 2.98, 0], [1.02, 0, 2.43]]}, {"site": "B2", "mean": 2.01, "tensor": [[1.94, -0.72, 1.12], [-0.49, 2.33, 0.47], [0.81, 0.47, 1.75]]}, {"site": "O1", "mean": -1.8, "tensor": [[-0.94, 0, -0.15], [0, -2.75, 0], [-0.1, 0, -1.72]]}, {"site": "O2", "mean": -1.68, "tensor": [[-2.22, 0.51, -0.52], [0.41, -1.4, 0.13], [-0.43, 0.1, -1.41]]}, {"site": "O3", "mean": -1.75, "tensor": [[-1.68, -0.48, 0.21], [-0.35, -2.13, 0.01], [0.24, 0.05, -1.44]]}, {"site": "O4", "mean": -1.72, "tensor": [[-1.49, 0.05, -0.64], [0.08, -1.91, -0.48], [-0.56, -0.45, -1.74]]}, {"site": "O5", "mean": -1.79, "tensor": [[-1.39, -0.03, -0.62], [-0.07, -1.88, -0.5], [-0.69, -0.52, -2.11]]}]}, "structure": {"cell": {"a": 6.854, "b": 5, "c": 12.696, "beta": 92.46}, "sites": [["Rb", "2e", 0, 0.2289, 0.25], ["Zn", "4g", 0.209, 0.3348, 0.5609], ["Zn", "4g", 0.487, 0.1494, 0.1246], ["B", "2f", 0.5, 0.6538, 0.25], ["B", "4g", 0.1897, 0.1531, 0.9535], ["O", "2f", 0.5, 0.3773, 0.25], ["O", "4g", 0.0436, 0.2525, 0.8914], ["O", "4g", 0.2628, 0.1057, 0.4381], ["O", "4g", 0.2737, 0.2956, 0.0378], ["O", "4g", 0.4065, 0.2087, 0.669]], "relaxed_in": "r²SCAN", "starting_structure": "a measured one from the Crystallography Open Database"}, "ground_state": {"method": "r²SCAN", "program": "dft", "energy_above_hull_meV_per_atom": 4, "magnetic_order": "none"}, "run_times": {"this_property": ["HSE06 single point (34 atoms, 9 k-points): 24 s on 16 vCPUs (Intel Xeon).", "HSE06 DFPT permittivity and Born charges with their ground state (34 atoms, 9 k-points): 12 min on 16 vCPUs (Intel Xeon).", "Together these used 3.2 vCPU-hours."]}}